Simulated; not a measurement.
{"series": "Ni in place of Al at the dislocations of AlAs", "what_changes": "the dislocation", "about": "These values are gathered from the members' own records, and the series may have further members that aren't given here. A pair of members is compared in the methods that have both. The methods disagree on it if two put it in opposite orders, each by more than any stated margin, and it's otherwise too close to tell if one is within that margin. Signs are counted likewise. A percentage is null where the mean size is within the margin. Agreement between methods doesn't show that they're right.", "quantities": [{"quantity": "the binding energy at the best place found, with the Fermi level at mid-gap unless a note says otherwise, in eV (positive for attraction)", "methods_and_checks": ["Plane-wave PAW DFT, on periodic arrays of dislocations 1 to 4 nm apart. r²SCAN relaxed the structures, and the other methods are single points. This kind of calculation missed its small check against measurements. In Si, r²SCAN binds neutral O 44% and neutral B 90% more strongly than measured, and neutral Au 53% more weakly, though measurements average over sites. A weaker check of sites, mostly against images of nitride alloys, passed with 9 of 10: in eight cases in GaN, AlN and diamond (four from one experiment) r²SCAN puts the solute on the observed side of the core, as its size alone would, and in GaN it picks the dislocation that gathers more Al, but not the one that gathers more Mg. Binding energies in other hosts, and the charge levels, are unchecked."], "members": [{"member": "90° Shockley partial (Al core; double period)", "note": "Its charge is +2 at the core and −1 in the perfect crystal. Its record lists doubts."}, {"member": "90° Shockley partial (As core; double period)", "note": "Its charge is −1 at the core and −1 in the perfect crystal. Its record lists doubts.", "r²SCAN": 0.96, "HSE06": 0.95, "dielectric-dependent r²SCAN hybrid": 0.95}, {"member": "30° Shockley partial (Al core)", "note": "Its charge is 0 at the core and −1 in the perfect crystal.", "HSE06": 0.98, "dielectric-dependent r²SCAN hybrid": 0.92}, {"member": "30° Shockley partial (As core)", "note": "Its charge is −1 at the core and −1 in the perfect crystal. Its record lists doubts.", "r²SCAN": 0.67, "HSE06": 0.66, "dielectric-dependent r²SCAN hybrid": 0.64}, {"member": "perfect 60° dislocation (Al core)", "note": "Its charge is 0 at the core and −1 in the perfect crystal.", "r²SCAN": 1.46, "HSE06": 1.38, "dielectric-dependent r²SCAN hybrid": 1.24}, {"member": "perfect 60° dislocation (As core)", "note": "Its charge is +1 at the core and −1 in the perfect crystal. The main value in HSE06 and the dielectric-dependent r²SCAN hybrid is for another structure at the core, which was relaxed with 2 μB, while r²SCAN's has 0. Its record lists other doubts.", "r²SCAN": 0.68, "HSE06": 0.63, "dielectric-dependent r²SCAN hybrid": 0.52}]}]}